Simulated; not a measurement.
{"formula": "Ti3Ru2Pt", "space_group": "P4/mmm", "property": "optical response and colour of a metal", "method": {"name": "r²SCAN", "program": "dft", "known_error": "In our tests on 21 metals, its reflectance near 633 nm missed the measured one by 4 percentage points in the median, but by 19 to 28 in copper, TiN and AuAl₂, and in an earlier test by 38 in VN."}, "notes": ["The spectrum is that of independent particles, without local fields or spin–orbit coupling. The free electrons' damping isn't calculated, but taken as 0.1 eV. The transitions between bands are smeared by 0.1 eV, and their lifetimes, which would smooth peaks and dips, are left out.", "A reflectance is a flat surface's at normal incidence, and the colour is that of its mirror reflection in daylight. They and ε are means over polarisations. The film is free-standing and has that mean ε, and the sunlight is AM1.5G. The sphere is far smaller than the wavelength, and a value for a range is a mean over photon energy. The dip is the lowest clear local minimum from 390 to 750 nm, and its place is only rough.", "The lowest plasmon is taken as the first energy at which ε₁ rises through zero with an ε₂ under 2, or under 5 if that zero is sharp. The strongest peak of energy loss can lie far higher. Over 8 eV ε₁ often grazes zero, so the plasmon can be many eV wide, and another zero could have counted. Its energy hasn't been tested against measurement."], "values": {"unscreened_plasma_energy_of_free_electrons_eV": 4.06, "least_unscreened_plasma_energy_over_polarisations_eV": 2.96, "polarisation_of_plasmon_and_onset": "across c", "lowest_plasmon_eV": 11.2, "interband_onset_eV": null, "reflectance_percent": {"450 nm": 55, "550 nm": 52, "633 nm": 52, "650 nm": 53}, "permittivity_at_633_nm": {"ε1": 9.2, "ε2": 23}, "dip_in_reflectance": {"wavelength_nm": 600, "reflectance_percent": 51}, "interband_ε2": {"0.5 eV": 60, "0.75 eV": 39, "1 eV": 30, "1.25 eV": 25, "1.5 eV": 22, "2 eV": 23, "3 eV": 27, "5 eV": 13}, "colour_CIELAB": {"L*": 77, "a*": 1, "b*": -3, "C*": 3}, "sunlight_absorbed_by_an_opaque_piece_percent": 44, "daylight_through_a_10_nm_film_percent": 18, "width_of_hyperbolic_range_eV": 0.0, "absorption_of_a_small_sphere_in_water_um2_per_um3": {"400 to 700 nm": 8.3, "700 to 1350 nm": 4.7}, "mean_interband_ε2_from_800_to_2500_nm": 33}, "structure": {"cell": {"a": 3.126, "c": 9.095}, "sites": [["Ti", "1a", 0, 0, 0], ["Ti", "2g", 0, 0, 0.327], ["Ru", "2h", 0.5, 0.5, 0.1675], ["Pt", "1d", 0.5, 0.5, 0.5]], "relaxed_in": "r²SCAN", "starting_structure": "a calculated one from the Alexandria database"}, "ground_state": {"method": "r²SCAN", "program": "dft", "energy_above_hull_meV_per_atom": 73, "magnetic_order": "none"}, "notes_on_the_results": {"notes": ["The free electrons' plasma energy is 4.06 eV (4.5 across c and 3.0 along c). The plasmon is given for light polarised across c, where the crystal conducts best. That polarisation's ε₁ first rises through zero at 1.08 eV, but with an ε₂ of 27 that is too damped to count as a plasmon. The lowest zero that is sharp, or has little loss, is the plasmon at 11.20 eV.", "Up to 8 eV, the mean ε₂ of the transitions between bands has a local peak of 28 at 2.9 eV. For light polarised across c, the ε₂ of the transitions between bands is already over 1 at 0.3 eV, the lowest energy that is looked at, so no onset is given. A clear window, in which it stays under 1 just above the plasmon, is looked for only where the plasmon lies under 5 eV.", "At 633 nm, depending on the polarisation, it reflects 51% across c and 54% along c, a contrast of 3 points.", "The absorption of a small sphere of it in water has no strong, clear peak between 0.5 and 5 eV, but rises to 36 μm² per μm³ by 5 eV. The sphere's plasmon needs ε₁ near −3.5 and a small ε₂.", "From 2.91 eV to 3.25 eV, ε₁ is negative for one polarisation and positive for another, and that is the widest of several such stretches. But to count as hyperbolic it has to be larger in size than ε₂ in both, and no such range is 0.05 eV wide. Within that stretch it comes nearest at 3.08 eV, where ε is 2.9 + 27i across c and −2.0 + 24i along c."]}, "run_times": {"this_property": ["r²SCAN single point with independent-particle optics (6 atoms, 726 k-points, 363-point k-mesh for the optics, 102 bands, k·p interpolation between the k-points): 61 s on 4 vCPUs (AMD EPYC)."]}}